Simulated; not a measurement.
{"what": "Modifying a surface, as before an etch: added S, on bare ZrN(100)", "coverage": "8 S atoms in the cell, which is 9.5 per nm², or 1 for each (1×1) cell of the unreconstructed face", "series": "The coverage changes, through 1, 2, 4, 6, 8, 12 and 16 in the cell.", "method": "Plane-wave PAW DFT in our DFT code, with a smooth cutoff centred on 570 eV, a shifted 4×4 mesh, a dipole correction, and Gaussian smearing of 0.2 eV, extrapolated to zero. Slabs and gases were relaxed in r²SCAN+rVV10. RPBE and rev-vdW-DF2 are single points on the r²SCAN+rVV10 structures and lattice, and of those only rev-vdW-DF2 has dispersion. The cell keeps the untreated lattice, so a modified layer can be strained. Energies have no zero-point, thermal or spin–orbit terms, and none is a barrier. Each slab's energy had a search for lower electronic states, spin-polarised ones included. Each gas is the lowest of a few shapes, in each functional's own lowest spin, which needn't be the measured ground state.", "starting_surface": "Zr₃₂N₃₂, over 83.8 Å². The slab was cut from the bulk crystal, with 4 atomic layers. The lowest 2 are held at the bulk's places.", "search": "Basin hopping with short anneals, on the learned potentials PET-MAD-XS and PET-MAD-S (1.6), which have no spin, tried 12,679 structures, with the added atoms on the surface, in its bonds and beneath it. From the lowest, 200 more were tried on another learned potential. The lowest structures on like materials, at a lower coverage (repeated at other sites) and with other added elements were also tried here, first on a learned potential. The surface's own atoms could move, but none was added or lost. A structure didn't count if a molecule had come off, if two like added atoms had bonded, if one lay among the held atoms, or if it stood over 6 Å above the starting top. DFT calculated 16 of them and relaxed 1, with PET-MAD-S choosing the optimiser's steps. DFT ranked them without spin, apart from the few that had a search for lower states, and then tried 15 of the others again with spin. The lowest in this cell needn't be the real surface's form, nor one that it can reach.", "known_errors": "This surface's values haven't been checked against measurements. On elemental metals, r²SCAN+rVV10 overbound 14 measured adatoms by a mean 12% of their bonds (0.41 eV), and RPBE erred by 5%. Against nine measured enthalpies of reactions among main-group gases, the bare electronic energies were off by a mean 2% (0.16 eV) in r²SCAN+rVV10, 8% in RPBE, 5% in rev-vdW-DF2 and 2% in HSE06. Against four of tungsten's fluorides, which also lack spin–orbit coupling, r²SCAN+rVV10 overbound by a mean 7% (0.9 eV). Removal energies haven't been checked against measurements, and aren't etch rates. They can jump by several eV between coverages, with how well the hole heals. Of about 1,600 whose remaining atoms another calculation also reached, a fifth were over 10% lower with the rest in its lowest known form. RPBE's removal energies can be far below the others'. In one test each on Si, TiN and HfO₂, relaxing the slabs in RPBE at its own volume raised them by 1, 5 and 19% (up to 0.65 eV), which closed under a fifth of that difference. A second search, twice as hard and from another seed, ended over 0.05 eV a cell above or below the first in 3 of 78 plain overlayers, and in 33 of 76 rebuilt layers. Those 33 differed by a median 3% of the mean reaction energy (0.04 eV), and four by over 10%. On the same structures and one k-point, VASP differed from our DFT code by a mean 0.7% in both 173 reaction energies (0.01 eV) and 100 removal energies (0.03 eV). Lower structures can still have been missed. A rebuilt layer's shift of levels depends on the structure that its search ended in, which all the methods share. In 76 such layers a second search moved it by a mean 22% (0.24 eV) in r²SCAN+rVV10, and by up to 2 eV, with a change of sign. It moved 78 plain overlayers' shifts by a mean 4%, and seven of those by 0.05 to 0.5 eV.", "doubts": ["Some of these results are doubtful; see the notes after them."], "lowest_structure_in_r²SCAN+rVV10": "Back bonds broken in the cell: 16. Added atoms that lie beneath a neighbour: 0. Atoms other than H, N, O, S and halogens that lie over 1.2 Å from the starting places that they best match: 4 Zr (up to 2.2 Å).", "reaction_energies_eV (negative is downhill)": [{"reaction": "1/2 S₂(g) → S(surface)", "mean_from_the_starting_surface": {"r²SCAN+rVV10": -2.42, "RPBE": -1.72, "rev-vdW-DF2": -2.06}, "methods_on_its_sign": "they agree", "mean_from_6_to_8_in_the_cell": {"r²SCAN+rVV10": -1.86, "RPBE": -1.09, "rev-vdW-DF2": -1.56}}, {"reaction": "S(g) → S(surface)", "mean_from_the_starting_surface": {"r²SCAN+rVV10": -4.84, "RPBE": -4.06, "rev-vdW-DF2": -4.52}, "methods_on_its_sign": "they agree"}, {"reaction": "H₂S(g) → S(surface) + H₂(g)", "mean_from_the_starting_surface": {"r²SCAN+rVV10": -1.6, "RPBE": -0.95, "rev-vdW-DF2": -1.29}, "methods_on_its_sign": "they agree"}], "taking_off_an_atom": {"about": "The energy to take one atom of the surface into the gas, alone or with ligands from within 5 Å. PET-MAD-S ranked up to 12 unlike atoms that have enough within that reach, mostly with only their own and the nearest others, and DFT relaxed what the easiest of those left behind. That had no further search, so each value is an upper bound on its reaction's energy in this cell. A lone atom was taken from a modified site. Bonds and moves are net changes, since a like atom can drop into the hole. Only these products were tried.", "from_this_surface": [{"leaves_as": "Zr(g)", "its_unpaired_electrons_in_r²SCAN+rVV10": 4, "energy_eV": {"r²SCAN+rVV10": 11.66, "RPBE": 10.41, "rev-vdW-DF2": 11.6}, "methods_on_the_sign": "they agree", "bonds_cut": {"Zr–N": 2, "Zr–S": 4}, "net_bonds_gained_by_the_rest": {"S–S": 2}, "atoms_tried": 2, "largest_move_of_the_rest_Å": 0.57}], "from_the_starting_surface": [{"leaves_as": "Zr(g)", "its_unpaired_electrons_in_r²SCAN+rVV10": 4, "energy_eV": {"r²SCAN+rVV10": 8.88, "RPBE": 8.31, "rev-vdW-DF2": 9.48}, "methods_on_the_sign": "they agree", "bonds_cut": {"Zr–N": 5}, "atoms_tried": 1, "largest_move_of_the_rest_Å": 0.18}]}, "the_modified_layer": {"about": "All in r²SCAN+rVV10, as means over each group. For the surface's own atoms, two numbers are the values before and after the modification. Bonds are judged by distance. A back bond joins two of the starting surface's atoms, other than H and terminal groups, and counts as broken once it's 25% longer or another atom has gone into it. ICOHP (more negative for a stronger covalent bond, and not a bond energy) and the bond order ICOBI come from our DFT code's own, still provisional projection, and compare only between bonds of the same elements. Bader's charges are left out where their basins are in doubt. Löwdin's depend on the projection, and show only trends.", "added_atoms": [{"atoms": "8 S, bonded to 3 Zr", "height_over_those_Å": 1.42, "Bader_charge_e": -0.99, "Löwdin_charge_e": -0.3, "S–Zr": {"length_Å": 2.547, "range_Å": [2.53, 2.58], "ICOHP_eV": -3.63, "ICOBI": 0.7}}], "lowest_and_highest_added_atom_over_the_starting_top_Å": [2.44, 2.44], "mean_distance_to_the_nearest_like_added_atom_Å": {"S": 3.16}, "the_surface's_atoms": [{"atoms": "4 Zr, bonded to 2 S of the added atoms", "rise_Å": 0.61, "Bader_charge_e": [1.99, 2.29], "change_of_Löwdin_charge_e": 0.19, "back_bonds_an_atom": {"before": 5.0, "kept": 4.0, "broken": 1.0}, "kept_back_bonds": {"to": "N", "length_Å": [2.293, 2.259], "ICOHP_eV": [-3.58, -3.69], "ICOBI": [0.555, 0.541]}}, {"atoms": "4 Zr, bonded to 4 S of the added atoms", "rise_Å": 1.45, "Bader_charge_e": [1.99, 2.15], "change_of_Löwdin_charge_e": 0.03, "back_bonds_an_atom": {"before": 5.0, "kept": 2.0, "broken": 3.0}, "kept_back_bonds": {"to": "N", "length_Å": [2.293, 2.278], "ICOHP_eV": [-3.58, -3.63], "ICOBI": [0.555, 0.546]}}], "broken_back_bonds_in_the_cell": 16}, "levels_eV": {"work_function_before_and_after": {"r²SCAN+rVV10": [2.29, 6.33], "RPBE": [2.13, 6.04], "rev-vdW-DF2": [2.72, 6.35]}, "its_change": {"r²SCAN+rVV10": 4.04, "RPBE": 3.92, "rev-vdW-DF2": 3.63}}, "other_structures": {"others_that_r²SCAN+rVV10_relaxed_to_within_0.01_to_0.2_eV_a_cell": 0}, "structure": {"about": "Relaxed in r²SCAN+rVV10, in Cartesian Å, and without its 32 deepest atoms.", "cell": [[9.154, 0.0, 0.0], [0.0, 9.154, 0.0], [0.0, 0.0, 26.0]], "added": ["S 1.12 8.04 11.36", "S 7.98 5.75 11.36", "S 3.41 1.17 11.36", "S 5.69 3.46 11.36", "S 1.17 3.40 11.36", "S 3.46 5.69 11.36", "S 5.75 7.98 11.36", "S 8.04 1.12 11.36"], "others": ["Zr 1.14 1.15 10.22", "Zr 3.43 3.43 10.22", "Zr 8.01 8.01 10.22", "Zr 5.72 5.72 10.22", "Zr 0.00 4.58 9.38", "Zr 4.58 9.15 9.38", "Zr 6.87 2.29 9.38", "Zr 2.29 6.87 9.38", "N 2.40 9.04 8.79", "N 6.98 4.47 8.79", "N 2.18 4.69 8.79", "N 4.69 2.18 8.79", "N 6.75 0.11 8.79", "N 0.11 6.75 8.79", "N 4.47 6.98 8.79", "N 9.04 2.40 8.79", "Zr 6.88 9.14 6.80", "Zr 6.86 4.59 6.80", "Zr 2.28 0.01 6.80", "Zr 2.30 4.57 6.80", "Zr 9.14 6.88 6.80", "Zr 0.01 2.28 6.80", "Zr 4.57 2.30 6.80", "Zr 4.59 6.86 6.80", "N 0.00 4.58 6.58", "N 2.29 6.87 6.58", "N 4.58 9.15 6.58", "N 6.87 2.29 6.58", "N 9.15 9.15 6.52", "N 2.29 2.29 6.52", "N 4.58 4.58 6.52", "N 6.87 6.87 6.52"]}, "notes_on_the_results": {"doubts": ["In r²SCAN+rVV10 the work function of the slab's held back has moved by -0.50 eV (19%), so the slab is thin for this layer."]}, "run_times": ["r²SCAN+rVV10 relaxation of the starting surface in our DFT code, with other functionals' single points (64 atoms): 1,320 s on 16 vCPUs (AMD EPYC).", "r²SCAN+rVV10 relaxations of a gas in our DFT code, with other functionals' single points, 5 runs (1 to 3 atoms): 29 to 671 s each on 8 vCPUs (AMD EPYC, Intel Xeon).", "relaxations with the treatment undone, on the learned potential PET-MAD-S (1.6): 15 s on 32 vCPUs (AMD EPYC 9755).", "r²SCAN+rVV10 relaxations of the surfaces that products leave behind, in our DFT code, with other functionals' single points, 2 runs (63 to 71 atoms): 654 to 815 s each on 32 vCPUs (Intel Xeon, Intel Xeon 6975P-C).", "basin hopping on the learned potentials PET-MAD-XS and PET-MAD-S (1.6), 2 runs (72 atoms): 1,010 to 1,245 s each on 16 vCPUs (AMD EPYC).", "random changes to structures, with no calculation: 6 s on 4 vCPUs (Intel Xeon).", "relaxations with a learned potential, and not DFT, 4 runs (72 atoms): 1 to 12 s each on one shared H100.", "r²SCAN+rVV10 relaxations of a coverage's candidates in our DFT code, with other functionals' single points, 2 runs (72 atoms): 1,802 to 2,696 s each on 32 vCPUs (AMD EPYC 9755, Intel Xeon 6975P-C)."]}